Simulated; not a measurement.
{"step": "Al(C2H5)Br2* → AlBr2* + C2H5*", "face": "D0₂₃-ZrAl₃(110)", "about": "Part of a network of reactions for the thermal atomic layer deposition of ZrAl3 on itself. The slab was cut from the crystal at rev-vdW-DF2's lattice (a = 4.007, c = 17.296 Å), and is 8.6 Å thick, with its lowest 57% of atoms held and Al outermost. In rev-vdW-DF2 it had the lowest surface energy of 26 endings of 5 low-index faces that aren't polar, each in its smallest cell, at chemical potentials midway between those of the film's equilibria with its two neighbouring solids. In rev-vdW-DF2's tests of this slab with Cl, CO and an adatom, a finer k-mesh than the energies' moved an energy of adsorption by up to 0.03 eV (1.9%), a wider cell (where the site was the same) by 0.01 eV (0.7%), and more held layers by 0.05 eV (3.6%), where the percentages are of those energies' mean size. The film is taken to be this form of the crystal, though it may grow in another, or be amorphous.", "method": "Plane-wave PAW DFT in our DFT code. rev-vdW-DF2 made the structures and vibrations, from starts that learned potentials proposed, and r²SCAN+rVV10, optB88-vdW and RPBE are single points on those structures. optB88-vdW is close kin to rev-vdW-DF2, so their agreement shows little, and RPBE has no dispersion, so it binds large fragments too weakly. A star marks what is adsorbed. Each fragment is alone in its cell on a clean face, where a film that grows is crowded and rough. Energies are electronic, with no zero-point energy unless they say so. The slab is Al66Zr18, with its lowest 48 atoms held, in a cell of 1.47 nm² by 25 Å, with a dipole correction. Its k-mesh is 2×2 shifted for structures and 3×3 shifted for energies, which are extrapolated from a Gaussian smearing of 0.2 eV. Each energy had a search for lower electronic states. rev-vdW-DF2's also tested for a magnet, and the other methods have spin only where it found one. Wavenumbers are with the slab held still, so by the reduced mass the stretch of a bond to one of its atoms is too low, by up to about half where that atom is much the lighter. Reactants and products are each at their lowest found, and apart, from runs that aren't among those timed here. Free molecules and solids were relaxed in rev-vdW-DF2 too, in cells and meshes of their own, and each method has one cutoff for them and the slab. Atoms count as bonded within 1.22 times the sum of their covalent radii plus 0.1 Å, and hollows of different stacking aren't told apart.", "search": "The learned potential PET-MAD began 18 scans and 40 guesses with the bonds half made, and refined the lowest, which it also tried at 24 other places. Another learned potential climbed from 32 copies of the lowest tops. DFT tried 2 of the lowest paths, and a lower one may exist. Moves between sites and conformers are taken to be faster than the step. One calculator jumped between all these structures, which is the likely cause of any warning on its trajectory's energy.", "known_errors": ["Against 15 barriers of small molecules on Ru, Rh, Ir and NiAl, derived from measurements (three are those of functionals that match molecular beams, one of them RPBE), the mean absolute error was 0.41 eV (46% of the mean size) in rev-vdW-DF2, 0.50 (55%) in r²SCAN+rVV10, 0.35 (39%) in optB88-vdW and 0.16 (18%) in RPBE. On average rev-vdW-DF2 put the 7 from the gas 0.56 eV (77%) too low, the 5 splittings on the surface 0.29 eV (31%) too low and the 3 recombinations 0.28 eV (22%) too high. In rev-vdW-DF2, 29 differences between them of over 0.2 eV (0.87 on average) were 58% off, and 86% had the right sign. So rev-vdW-DF2 missed our pass mark (0.2 eV and 25%, with differences under 50% off and 85% right in sign). RPBE met it. Trends between faces are barely tested. No measured case had a halogen, a precursor or a large ligand, or was on Mo or a silicide.", "In all 26 whole reactions that were checked against tabulated enthalpies (of metal halides, carbonyls and RuO₄), all four methods put the way from the gaseous precursor to the film too far uphill, by a mean 1.6 to 1.9 eV a molecule (47% to 57% of the mean size). Their spread doesn't show this error, and how it's shared among the steps is unknown.", "A random 162 steps were searched again on PET-MAD alone, about three times as hard and from another seed. In rev-vdW-DF2 its top was over 0.1 eV lower (about 14% of a typical barrier) in 24, and that much higher in 11. Only 10 of the lower ones were converged saddles that lead to the products, and those were at most 0.5 eV lower.", "As a test of the program alone, VASP made r²SCAN+rVV10 single points on the same structures for 1099 steps of smaller fragments without spin. Its barriers differed from our DFT code's by a mean 0.004 eV (0.6% of their mean size), and by at most 0.03."], "outcome": "The top is a saddle that was converged on DFT's forces, with a negative curvature along its mode. DFT relaxations from its two sides gave the structures before and after it. Those could stop at 0.05 eV/Å, so either may be a shelf and no true minimum. The saddle's mode hardly changes the reacting Al–C distance, so it's mainly another motion, such as a turn, a slide or an approach to the slab.", "top_above_the_reactants_eV": {"rev-vdW-DF2": 0.33, "r²SCAN+rVV10": 0.3, "optB88-vdW": 0.37, "RPBE": 0.38, "range": "0.08 eV, 23% of their mean size (0.07 eV without RPBE)"}, "top_above_the_free_molecule_eV": {"rev-vdW-DF2": -1.77, "r²SCAN+rVV10": -1.9, "optB88-vdW": -1.72, "RPBE": -0.71, "range": "1.19 eV, 78% of their mean size (0.18 eV without RPBE)", "signs": "agree"}, "reaction_energy_eV": {"rev-vdW-DF2": 0.23, "r²SCAN+rVV10": 0.29, "optB88-vdW": 0.25, "RPBE": 0.11, "range": "0.18 eV, 82% of their mean size (0.06 eV without RPBE)", "signs": "agree"}, "rates": {"about": "By transition-state theory, at kT/h over the highest in free energy of the top and the two sides, with no tunnelling, diffusion or count of equivalent paths. Where two fragments meet, a constant is per site, and is to be multiplied by both coverages. The adsorbate's atoms vibrate harmonically on a rigid slab, with imaginary modes and those under 50 cm⁻¹ raised to that, which understates the entropy of what is loosely bound.", "°C": [200, 300, 400], "forward": {"rev-vdW-DF2_zero_point_change_to_the_top_eV": -0.02, "rev-vdW-DF2_prefactor_over_the_top_at_300_°C_per_s": "2.0e+12", "log10_rate_constant_per_s": {"rev-vdW-DF2": [9.0, 9.6, 10.0], "r²SCAN+rVV10": [9.3, 9.9, 10.2], "optB88-vdW": [8.6, 9.2, 9.7], "RPBE": [8.4, 9.1, 9.6], "range": [0.9, 0.8, 0.6], "range_without_RPBE": [0.7, 0.7, 0.5]}}, "backward": {"rev-vdW-DF2_zero_point_change_to_the_top_eV": -0.01, "rev-vdW-DF2_prefactor_over_the_top_at_300_°C_per_s": "5.1e+11", "log10_rate_constant_per_s": {"rev-vdW-DF2": [10.8, 11.0, 11.1], "r²SCAN+rVV10": [11.7, 11.7, 11.7], "optB88-vdW": [10.5, 10.7, 10.9], "RPBE": [8.9, 9.4, 9.7], "range": [2.8, 2.3, 2.0], "range_without_RPBE": [1.2, 1.0, 0.8]}}, "from_the_gas": {"about": "Of an ideal gas that is trapped at every collision, and then either leaves or takes this step, on 15 sites a nm².", "collisions_per_site_and_s_at_10_Pa": [5500.0, 5000.0, 4600.0], "log10_chance_per_collision": {"rev-vdW-DF2": [0.0, 0.0, 0.0], "r²SCAN+rVV10": [0.0, 0.0, 0.0], "optB88-vdW": [0.0, 0.0, 0.0], "RPBE": [0.0, -0.1, -0.5], "range": [0.0, 0.1, 0.5], "range_without_RPBE": [0.0, 0.0, 0.0]}}}, "in_rev-vdW-DF2": {"apart": {"Al(C2H5)Br2*": "Al to 4 Al and 1 Zr; Br to 1 Al (×2)", "AlBr2*": "Al to 4 Al and 1 Zr; Br to 1 Al (×2)", "C2H5*": "C to 1 Al"}, "along_the_path": {"before": {"eV_against_the_top_on_the_structures_mesh": -0.34, "parting_Al1–C4_Å": 1.99, "bonded": "Al to 3 Al and 1 Zr; Br to 1 Al (×2)"}, "top": {"eV_against_the_top_on_the_structures_mesh": 0.0, "parting_Al1–C4_Å": 2.13, "bonded": "Al to 3 Al and 1 Zr; Br to 1 Al (×2); C to 1 Al"}, "after": {"eV_against_the_top_on_the_structures_mesh": -0.13, "parting_Al1–C4_Å": 3.43, "bonded": "Al to 4 Al and 1 Zr; Br to 1 Al; C to 1 Al"}}, "at_the_top": {"bonds_to_the_slab_Å": {"Al1–Al(s)": [2.61, 2.92, 3.07], "Al1–Zr(s)": [2.87], "Br2–Al(s)": [2.77], "Br3–Al(s)": [2.64], "C4–Al(s)": [2.43]}, "own_bonds_Å": {"Al1–Br2": 2.43, "Al1–Br3": 2.53, "Al1–C4": 2.13, "C4–C7": 1.53}, "bader_charge_e": -1.18, "bader_charges_e": {"Al1": 1.21, "Br2": -0.79, "Br3": -0.8, "C4": -0.78, "C7": 0.03}, "work_function_eV": {"clean": 4.21, "with_it": 4.25}, "d_band_centre_of_the_bonded_atoms_when_clean_eV": 1.24, "largest_move_of_a_slab_atom_Å": 0.12, "wavenumbers_cm-1": "86i 29 40 51 70 86 112 113 138 168 194 233 287 335 413 458 868 940 990 1166 1188 1357 1368 1404 1436 2857 2862 2904 2959 3009", "structure_Å": "Al1 0.00 0.00 1.36; Br2 1.88 -1.04 2.50; Br3 -2.11 -0.80 2.49; C4 -0.07 1.86 2.40; H5 -0.49 1.28 3.25; H6 -0.87 2.63 2.29; C7 1.23 2.53 2.86; H8 1.09 3.06 3.81; H9 2.04 1.80 3.00; H10 1.61 3.27 2.13; Zr(s) -0.14 -0.35 -1.48; Al(s) -0.62 2.16 0.05; Al(s) -2.60 0.06 0.04; Al(s) 2.47 -0.92 -0.21"}}, "notes": ["No barrier was sought between the gas and its adsorbed state."], "run_times": ["a search for a fragment's poses with the learned potential PET-MAD (94 atoms): 834 s on 16 vCPUs (Intel Xeon).", "a search for a step's saddles with the learned potential PET-MAD (94 atoms): 1,129 s on 16 vCPUs (AMD EPYC).", "rev-vdW-DF2 search for a saddle and its ends in our DFT code, with the learned potential PET-MAD choosing the steps, 2 runs (94 atoms): 124 to 610 s each on 16 vCPUs (AMD EPYC).", "rev-vdW-DF2 relaxation of a slab in our DFT code (84 atoms): 34 s on 16 vCPUs (Intel Xeon).", "rev-vdW-DF2 single point on a slab in our DFT code, with a search for lower electronic states, 3 runs (84 to 94 atoms): 63 to 272 s each on 16 vCPUs (AMD EPYC, Intel Xeon).", "r²SCAN+rVV10 single point on a slab in our DFT code, with a search for lower electronic states, 2 runs (84 to 94 atoms): 99 to 164 s each on 16 vCPUs (AMD EPYC).", "optB88-vdW single point on a slab in our DFT code, with a search for lower electronic states, 2 runs (84 to 94 atoms): 46 to 56 s each on 16 vCPUs (AMD EPYC).", "RPBE single point on a slab in our DFT code, with a search for lower electronic states, 2 runs (84 to 94 atoms): 31 to 34 s each on 16 vCPUs (AMD EPYC).", "searches for saddles and their ends with a learned potential, and not DFT (94 atoms): 21 s on one shared H100.", "rev-vdW-DF2 force constants of an adsorbate by finite differences in our DFT code, 2 runs (94 atoms): 381 to 384 s each on 16 vCPUs (AMD EPYC)."]}